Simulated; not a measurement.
{"formula": "K2CeMgTe4", "space_group": "P2/m", "property": "electric field gradients and quadrupole couplings", "method": {"name": "r²SCAN+rVV10", "program": "dft", "known_error": "In our tests on 74 crystals, 83 quadrupole couplings of various elements lay typically 10% from the measured ones, and within 25% four times in five, though small ones can be far off."}, "notes": ["The gradients are for atoms at rest. Vzz is the tensor's principal value of largest size. A coupling is the size of eQVzz/h, for the isotope's tabulated quadrupole moment Q (Stone, IAEA, INDC(NDS)-0833, 2021). A site's number counts its element's sites in the structure's order.", "Spin–orbit coupling is left out, which can move the gradients at and beside Ce and Te. In our tests it moved some heavy elements' by next to nothing, and Bi's in Bi₂Se₃ by over half.", "The remaining notes are on the crystal's structure and ground state.", "r²SCAN leaves the 4f electron of trivalent Ce at the Fermi level, which can make an insulator a metal. A partly filled 4f shell has several states in r²SCAN, and a calculation can end in one that is up to 0.1 eV per atom above the lowest.", "Without spin–orbit coupling, a narrow gap in r²SCAN+rVV10 of a compound of Sb, Te, Hg or Tl can be too wide as well as too narrow.", "With spin–orbit coupling a gap in r²SCAN+rVV10 is usually too narrow, so it needn't be nearer the real one than the gap without."], "caution": "Some of these results are doubtful; see the notes after them.", "structure": {"cell": {"a": 7.617, "b": 4.482, "c": 8.493, "beta": 108.04}, "sites": [["K", "1a", 0, 0, 0], ["K", "1e", 0.5, 0.5, 0], ["Ce", "1f", 0, 0.5, 0.5], ["Mg", "1g", 0.5, 0, 0.5], ["Te", "2m", 0.2403, 0, 0.7118], ["Te", "2n", 0.2712, 0.5, 0.2988]], "relaxed_in": "r²SCAN+rVV10", "starting_structure": "a calculated one from the Alexandria database"}, "values": {"sites": {"K1": {"Vzz_1e21_V_per_m2": -1.04, "asymmetry": 0.17, "isotope": "39K", "quadrupole_coupling_size_MHz": 1.51, "highest_NQR_line_MHz": 0.759}, "K2": {"Vzz_1e21_V_per_m2": -1.08, "asymmetry": 0.07, "isotope": "39K", "quadrupole_coupling_size_MHz": 1.57, "highest_NQR_line_MHz": 0.787}, "Ce": {"Vzz_1e21_V_per_m2": null}, "Mg": {"Vzz_1e21_V_per_m2": 0.43, "asymmetry": 0.51, "Vzz_axis": "towards a neighbouring Te", "isotope": "25Mg", "quadrupole_coupling_size_MHz": 2.09, "highest_NQR_line_MHz": 0.598}, "Te1": {"Vzz_1e21_V_per_m2": 1.41, "asymmetry": 0.01}, "Te2": {"Vzz_1e21_V_per_m2": -3.83, "asymmetry": 0.88}}}, "ground_state": {"method": "r²SCAN+rVV10", "program": "dft", "energy_above_hull_meV_per_atom": 64, "magnetic_order": "none"}, "notes_on_the_results": {"notes": ["In 10²¹ V/m², Vzz comes out as −4.68 (asymmetry 0.62) at Ce. That isn't given as a value, since the f shell may be partly filled, and this calculation can't be relied on for which of its orbitals are filled.", "Where the asymmetry is near 1, Vzz's sign and axis say little.", "The remaining notes are on the crystal's structure and ground state.", "Its Ce comes out tetravalent, with no moment, which is doubtful in a compound without N, O, F or Cl: in our tests Ce was trivalent in all 30 such compounds that had a gap and a measured structure, though most of their formulas ask for that. So the real crystal, if it exists, may have moments on Ce, and then a narrower gap or none, whatever the method's usual error."]}, "run_times": {"this_property": ["r²SCAN+rVV10 single point with electric field gradients (8 atoms, 140 k-points): 50 s on 4 vCPUs (Intel Xeon)."]}}